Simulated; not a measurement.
{"formula": "Mg3Zn11", "space_group": "Immm", "property": "orbital make-up of the electronic states", "method": {"name": "r²SCAN, with Löwdin's projections of the states", "program": "our DFT code", "known_error": "In our tests on 61 crystals, our DFT code and VASP agreed within 0.05 eV on a centre and 1 point on a share nine times in ten, but another choice of orbitals often changes a share by 10 to 60% of itself, and typically moves a centre by 0.1 eV, or by 0.3 for an early metal's d and 0.7 for a metal's p."}, "notes": ["Our DFT code projects the states on free atoms' orbitals, made orthogonal by Löwdin's method, and our own script averages over energy, so counts and shares are approximate.", "A shell's centre is the mean energy of the middle 80% of its filled states, over all its element's atoms, and its marks are the means around their 10% and 90% points. Its count includes its share of the bonds, so a formally empty shell has one too.", "In our tests against measurement (in arXiv:1505.05245 and arXiv:2007.11150), r²SCAN put the d states of Zn and Cd 1.6 to 3.2 eV too high.", "Energies are from the Fermi level, and states are counted down to −17 eV. A shell may have gaps between its marks, so its centre is a mean and needn't be a level. Weight in a distant band can pull a mark far out, and the centre too.", "Densities of states are of both spins, and are converged to about 5%, except beside narrow peaks and in dips. Those at the Fermi level are averaged over about 0.1 eV, so beside a steep edge they take in its tail."], "caution": "Some of these results are doubtful; see the notes after them.", "values": {"filled_shells": {"Zn 3d": {"electrons_per_atom": 10.0, "centre_eV": -7.8, "lower_mark_eV": -8.4, "upper_mark_eV": -7.2}}, "states_at_the_fermi_level_per_eV_per_atom": 0.26, "mean_states_per_eV_per_atom_in_ranges_from_the_fermi_level": {"−1.5 to 0 eV": 0.29, "−0.3 to 0 eV": 0.28, "0 to 0.3 eV": 0.27, "0 to 1.5 eV": 0.27}, "shares_at_the_fermi_level_percent": {"Zn 3d": 2, "the rest": 98}, "states_at_the_fermi_level_per_eV_per_atom_of_its_element": {"Zn 3d": 0.005}}, "structure": {"cell": {"a": 4.209, "b": 9.617, "c": 11.004}, "sites": [["Mg", "2a", 0, 0, 0], ["Mg", "4i", 0, 0, 0.2771], ["Zn", "2d", 0.5, 0, 0.5], ["Zn", "4h", 0, 0.149, 0.5], ["Zn", "8l", 0, 0.2777, 0.1445], ["Zn", "8l", 0, 0.3699, 0.3698]], "relaxed_in": "r²SCAN", "starting_structure": "a calculated one from the Alexandria database"}, "ground_state": {"method": "r²SCAN", "program": "our DFT code", "energy_above_hull_meV_per_atom": 60, "magnetic_order": "none"}, "notes_on_the_results": {"notes": ["Within 1.5 eV of the Fermi level the density of states, per eV and atom and averaged over about 0.1 eV, is highest (0.31) at −1.05 eV. Within 1.5 eV of the Fermi level it is lowest (0.24) at +0.70 eV.", "The rest of the states lies in shells that aren't named, such as most elements' outer s, or in no orbital, as between the atoms. At the Fermi level it is so large that the named shells are a poor description. Most metals' empty p shells aren't projected on, so their neighbours' counts and shares take in part of that weight."]}, "run_times": {"this_property": ["Our DFT code, r²SCAN single point with density of states (14 atoms, 9×9×9 k-mesh, 17×17×17 k-mesh for the density of states): 69 s on 16 vCPUs (AMD EPYC)."]}}